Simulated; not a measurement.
{"formula": "Sr2Al(CO3)F5", "space_group": "P2_1/c", "property": "relaxed structure and formation energy", "method": {"name": "r²SCAN", "program": "dft", "known_error": "On oxides and halides in our tests, it missed measured formation enthalpies by 0.07 eV per atom and volumes by 1% on average. Its competing phases and elements may have used any of our builds. Put on one zero, their energies agreed within 0.13 meV per atom in nine of ten, but about one magnetic run in fifty ended in another state."}, "notes": ["A learned potential took the relaxation's first steps, and DFT finished it. No distortion of lower symmetry was looked for, except any that an order of spins or orbitals brings, so the crystal may be unstable against one.", "The hull is built from a list of measured and predicted phases of these elements, in the same method. Most of those were relaxed by a learned potential and then loosely by DFT, which in a few left the potential's cell as it was.", "A label such as Sr1 counts that element's sites, in the structure's order.", "Our list of phases has no other structure of this formula, so none was compared.", "The gap in r²SCAN is typically 20 to 30% too narrow, by our tests."], "values": {"formation_energy_eV_per_atom": -3.411, "energy_above_hull_meV_per_atom": 0, "cohesive_energy_eV_per_atom": 5.72, "band_gap_eV": 6.36, "gap_is_direct": true, "least_direct_gap_eV": 6.36, "density_g_per_cm3": 3.85, "volume_Å3_per_atom": 12.82, "magnetic_order": "none", "dimensions_of_bonding": 3, "is_polar": false, "nearest_neighbours_Å": {"C–O": 1.28, "Al–F": 1.79, "Sr–F": 2.45}, "neighbours": {"Sr1": "4 F at 2.45 to 2.54 Å and 4 O at 2.56 to 2.71 Å [1 more F at 3.36 Å]", "Sr2": "7 F at 2.45 to 2.67 Å and 2 O at 2.60 and 2.65 Å", "Al": "5 F at 1.79 to 1.87 Å and 1 O at 1.85 Å [AlF₅O octahedron, angles 85 to 96°]", "C": "3 O (1 at 1.28 and 2 at 1.29 Å)", "O1 and O3": "1 C at 1.29 Å and 3 Sr at 2.56 to 2.71 Å", "O2": "1 C at 1.28 Å and 1 Al at 1.85 Å (C–O–Al 128°)", "F1": "1 Al at 1.87 Å and 3 Sr (1 at 2.54, 1 at 2.57 and 1 at 2.66 Å)", "F2, F3, F4 and F5": "1 Al at 1.79 to 1.82 Å and 2 Sr at 2.45 to 2.67 Å"}, "shortest_distances_of_other_pairs_Å": {"Sr–Al": 3.36}, "lowest_mixture_of_other_formulas": [{"formula": "SrAlF5", "space_group": "P2_1/c", "share_of_atoms": 0.583, "formation_energy_eV_per_atom": -4.056, "structure_is_from": "the Materials Project"}, {"formula": "SrCO3", "space_group": "Pnma", "share_of_atoms": 0.417, "formation_energy_eV_per_atom": -2.464, "structure_is_from": "the Materials Project"}], "energy_above_that_mixture_meV_per_atom": -18}, "measured": ["Measured at an unlisted temperature: a = 5.450 Å, b = 8.704 Å, c = 13.450 Å and β = 104.89° (Hawthorne, The Canadian Mineralogist 22, 245, 1984; COD 9004171). The relaxed volume is 0.2% smaller. In the measured cell, the relaxed fractional coordinates put every atom within 0.05 Å of its measured place.", "Measured: density 3.86 g/cm³ (stenonite, monoclinic).", "Measured: volume 12.85 Å³/atom (diffraction)."], "structure": {"cell": {"a": 5.466, "b": 8.672, "c": 13.449, "beta": 105.09}, "sites": [["Sr", "4e", 0.1936, 0.1099, 0.4023], ["Sr", "4e", 0.1949, 0.6394, 0.4112], ["Al", "4e", 0.3016, 0.6286, 0.6685], ["C", "4e", 0.3254, 0.1254, 0.6403], ["O", "4e", 0.0905, 0.1214, 0.589], ["O", "4e", 0.3808, 0.1298, 0.7391], ["O", "4e", 0.4971, 0.1247, 0.5906], ["F", "4e", 0.0115, 0.1285, 0.9304], ["F", "4e", 0.1706, 0.7251, 0.2336], ["F", "4e", 0.1762, 0.0277, 0.2266], ["F", "4e", 0.3884, 0.722, 0.0893], ["F", "4e", 0.4086, 0.0073, 0.0869]], "relaxed_in": "r²SCAN", "before_relaxation": {"source": "a measured one from the Crystallography Open Database", "space_group": "P2_1/c", "cell": {"a": 5.45, "b": 8.704, "c": 13.45, "beta": 104.89}, "sites": [["Sr", "4e", 0.193, 0.1108, 0.4014], ["Sr", "4e", 0.1941, 0.6403, 0.4104], ["Al", "4e", 0.3023, 0.6271, 0.6689], ["C", "4e", 0.3244, 0.1226, 0.638], ["O", "4e", 0.0898, 0.1227, 0.5877], ["O", "4e", 0.378, 0.1305, 0.7356], ["O", "4e", 0.4983, 0.1241, 0.5902], ["F", "4e", 0.0129, 0.1293, 0.9302], ["F", "4e", 0.1715, 0.728, 0.2349], ["F", "4e", 0.174, 0.0265, 0.2264], ["F", "4e", 0.3907, 0.7245, 0.0905], ["F", "4e", 0.4119, 0.0047, 0.0873]]}}, "notes_on_the_results": {"notes": ["Through its 4 O and 4 F, Sr1 shares edges with 6 Sr, 1 Al and 1 C, and corners with 1 Sr, 2 Al and 2 C. Through its 2 O and 7 F, Sr2 shares a face with 1 Al, edges with 6 Sr and 1 Al, and corners with 1 Sr, 2 Al and 2 C. Through its 1 O and 5 F, Al shares a face with 1 Sr, edges with 2 Sr, and corners with 4 Sr and 1 C. Through its 3 O, C shares an edge with 1 Sr, and corners with 4 Sr and 1 Al.", "The formation energy is relative to fcc Sr (ferromagnetic in r²SCAN, unlike the real metal; the moments lower that metal by about 8 meV per Sr atom), fcc Al, graphite, O₂ molecules and F₂ molecules.", "The relaxed crystal is itself among the listed phases, one from the Materials Project, and the Materials Project or the COD lists a sample in its space group.", "No moments survive from a start with parallel spins.", "The band gap is direct, at Γ."]}, "run_times": {"relaxation_and_ground_state": ["The learned potential PET-MAD, first guess at the structure, which DFT may not use (48 atoms): 18 s on 4 vCPUs (AMD EPYC).", "r²SCAN single point, 2 runs (48 atoms): 18 s (20 k-points, spin-polarised) and 19 s (72 k-points) on 16 vCPUs (AMD EPYC).", "r²SCAN relaxation (48 atoms, 20 k-points, 5 steps): 17 s on 16 vCPUs (AMD EPYC).", "r²SCAN single point with band energies, 2 runs (48 atoms, 20 k-points): 10 s (bands at 5 k-points) and 31 s (bands at 53 k-points) on 16 vCPUs (AMD EPYC).", "Together these used 27 vCPU-minutes."]}}